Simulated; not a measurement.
{"formula": "CaY2O4", "space_group": "Fd-3m", "property": "large polarons", "method": {"name": "r²SCAN, by Fröhlich's model and Feynman's solution of it, from the band masses, the Born charges and the vibrations at Γ", "program": "dft", "known_error": "In our tests on six simple semiconductors and halides, the electrons' coupling lay within 20% of the value that follows from measurements in five (listed by Devreese, arXiv:cond-mat/0004497) and was half of it in CuCl (whose measured phonon we took from memory), and holes, edges of d or f bands and compounds of Pb, Bi or Po weren't tested."}, "notes": ["Masses are in electron masses, at the polar phonons' energy from each band edge, and α is the Fröhlich coupling. The model leaves out short-range forces, which can trap a carrier whatever its α.", "The remaining notes are on the crystal's structure and ground state.", "The gap in r²SCAN is typically 20 to 30% too narrow, by our tests."], "values": {"electron_frohlich_coupling": 2.48, "electron_polaron_binding_meV": 180, "electron_polaron_mass_m_e": 1.2, "hole_frohlich_coupling": 4.26, "hole_polaron_binding_meV": 318, "hole_polaron_mass_m_e": 6.2, "mean_longitudinal_polar_phonon_meV": 70}, "structure": {"origin_choice": 2, "cell": {"a": 9.6}, "sites": [["Ca", "8a", 0.125, 0.125, 0.125], ["Y", "16d", 0.5, 0.5, 0.5], ["O", "32e", 0.263, 0.263, 0.263]], "relaxed_in": "r²SCAN", "starting_structure": "a calculated one from the Materials Project"}, "ground_state": {"method": "r²SCAN", "program": "dft", "energy_above_hull_meV_per_atom": 57, "magnetic_order": "none"}, "notes_on_the_results": {"notes": ["ε∞ is 3.47 and ε₀ is 12.6, and 1/ε∞ − 1/ε₀, as a mean over directions, is 0.208. The longitudinal polar modes that screen most lie at about 73 meV.", "Electrons, at Γ: the conductivity mass is 0.73, and α uses ⟨√m⟩² = 0.72, over 2 bands. Summed over the polar modes, α is 2.48, and with a mean phonon of 70 meV the length √(ħ/2mω) is 8.7 Å. The polaron is bound by 180 meV, and its mass is 1.2. The bands' mixing, which is left out, would make the polaron heavier.", "Holes, at X: the conductivity mass is 1.8, and α uses ⟨√m⟩² = 2.1, over 2 bands. Summed over the polar modes, α is 4.26, and with a mean phonon of 70 meV the length √(ħ/2mω) is 5.0 Å. The polaron is bound by 318 meV, and its mass is 6.2. With the band's anisotropy, the coupling is taken to add to the polaron's mass as α = 4.72 would in a round band. The bands' mixing, which is left out, would make the polaron heavier. By direction and band, the masses run from about 0.79 to 5.0 or more, so one mass stands for them only roughly. So heavy a carrier, with so short a length, may really be a small polaron, which this model doesn't describe. Another valley at L, 0.08 eV further from the gap, is left out."]}, "run_times": {"this_property": ["r²SCAN DFPT Γ-point phonons, permittivity and Born charges with their ground state (14 atoms, 4×4×4 k-mesh, further k-points of its own for the field's response): 25 s on 16 vCPUs (AMD EPYC).", "r²SCAN single point with band energies, 5 runs (14 atoms, 4×4×4 k-mesh): from 7 s (bands at 5 k-points) to 17 s (bands at 49 k-points) on 4 vCPUs (AMD EPYC), summing to 56 s.", "Together these used 10 vCPU-minutes."]}}